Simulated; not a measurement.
{"formula": "InSe3", "space_group": "P1", "property": "orbital make-up of the electronic states", "method": {"name": "r²SCAN+rVV10, with Löwdin's projections of the states", "program": "our DFT code", "known_error": "In our tests on 61 crystals, our DFT code and VASP agreed within 0.05 eV on a centre and 1 point on a share nine times in ten, but another choice of orbitals often changes a share by 10 to 60% of itself, and typically moves a centre by 0.1 eV, or by 0.3 for an early metal's d and 0.7 for a metal's p."}, "notes": ["Our DFT code projects the states on free atoms' orbitals, made orthogonal by Löwdin's method, and our own script averages over energy, so counts and shares are approximate.", "A shell's centre is the mean energy of the middle 80% of its filled states, over all its element's atoms, and its marks are the means around their 10% and 90% points. Its count includes its share of the bonds, so a formally empty shell has one too.", "Energies are from the valence-band top, and states are counted down to −17 eV. A shell may have gaps between its marks, so its centre is a mean and needn't be a level. Weight in a distant band can pull a mark far out, and the centre too.", "The shares of the highest filled and the lowest empty state are means over any states that are degenerate with them. Those within 0.3 eV can differ, since a flatter band nearby can outweigh that state.", "The rest of the states lies in shells that aren't named, such as most elements' outer s, or in no orbital, as between the atoms.", "These states are calculated without spin–orbit coupling, which would split In 5p and Se 4p."], "caution": "The crystal's structure or ground state is in some doubt; see the notes after the results.", "structure": {"cell": {"a": 4.102, "b": 7.622, "c": 8.078, "alpha": 67.22, "beta": 84, "gamma": 81}, "sites": [["In", "1a", 0, 0, 0], ["In", "1a", 0.4339, 0.4613, 0.7293], ["Se", "1a", 0.2597, 0.8247, 0.5396], ["Se", "1a", 0.4144, 0.5359, 0.2465], ["Se", "1a", 0.4706, 0.2672, 0.5252], ["Se", "1a", 0.5559, 0.9015, 0.8641], ["Se", "1a", 0.9059, 0.3609, 0.9621], ["Se", "1a", 0.9793, 0.7258, 0.347]], "relaxed_in": "r²SCAN+rVV10", "starting_structure": "a calculated one from the Alexandria database"}, "values": {"filled_shells": {"In 5s": {"electrons_per_atom": 1.1, "centre_eV": -6.26, "lower_mark_eV": -12.3, "upper_mark_eV": -3.5}, "In 5p": {"electrons_per_atom": 1.5, "centre_eV": null, "lower_mark_eV": null, "upper_mark_eV": -1.8}, "Se 4p": {"electrons_per_atom": 4.3, "centre_eV": -3.02, "lower_mark_eV": -6.2, "upper_mark_eV": -0.9}}, "shares_within_0.3_eV_of_the_valence_band_top_percent": {"Se 4p": 93, "In 5p": 3, "In 5s": 1, "the rest": 3}, "shares_within_0.3_eV_of_the_conduction_band_bottom_percent": {"Se 4p": 59, "In 5s": 23, "In 5p": 6, "the rest": 12}, "shares_of_the_highest_filled_state_percent": {"Se 4p": 93, "In 5p": 3, "In 5s": 2, "the rest": 3}, "shares_of_the_lowest_empty_state_percent": {"Se 4p": 61, "In 5s": 20, "In 5p": 6, "the rest": 14}}, "ground_state": {"method": "r²SCAN+rVV10", "program": "our DFT code", "energy_above_hull_meV_per_atom": 85, "magnetic_order": "none"}, "notes_on_the_results": {"notes": ["Part of In 5p lies far down, among the s bands, which pull its lower mark down to −14.0 eV, and can pull its centre too, which comes out at −5.75 eV, so neither is given as a value.", "The remaining notes are on the crystal's structure and ground state.", "Another structure of this formula, one from Alexandria in space group P1 too but with its atoms arranged differently, lies 22 meV per atom below the crystal.", "At its size, the gap in r²SCAN+rVV10 is typically 20 to 40% too narrow, by our tests, and can be under half the real one."]}, "run_times": {"this_property": ["Our DFT code, r²SCAN+rVV10 single point with density of states (8 atoms, 140 k-points, 896-point k-mesh for the density of states): 63 s on 16 vCPUs (AMD EPYC)."]}}